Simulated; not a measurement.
{"formula": "V3OF5", "space_group": "C2/m", "property": "band gap", "method": {"name": "HSE06, without phonons or spin–orbit coupling", "program": "dft", "known_error": "In our tests on seven magnetic oxides of Ti or V, HSE06's gap was 0.9 to 2.2 eV wider than the measured one."}, "notes": ["Those differ slightly, which adds to the error of any difference between the runs, and can by itself fail a check.", "Whether the gap is direct is judged in the zone of the magnetic cell, which is twice as large as the crystal's primitive cell and folds its bands.", "HSE06 can hold up moments and open a false gap in a compound that is really a metal, as many with one d electron or a mixed valence are.", "The remaining notes are on the crystal's structure and ground state.", "r²SCAN+U can choose the wrong magnetic order, or give one to a crystal that really has none."], "structure": {"cell": {"a": 9.179, "b": 6.804, "c": 7.313, "beta": 110.74}, "sites": [["V", "2a", 0, 0, 0], ["V", "2c", 0, 0, 0.5], ["V", "4i", 0.3153, 0, 0.3382], ["V", "4i", 0.3353, 0, 0.8309], ["O", "4i", 0.0964, 0, 0.2937], ["F", "4g", 0, 0.3013, 0], ["F", "4i", 0.2324, 0, 0.0368], ["F", "4i", 0.4457, 0, 0.6336], ["F", "8j", 0.1681, 0.1999, 0.663]], "relaxed_in": "r²SCAN+U (U = 1 eV on V)", "starting_structure": "a calculated one from the Alexandria database"}, "values": {"band_gap_eV": 0.47, "gap_type": "direct", "least_direct_gap_eV": 0.47, "sizes_of_the_largest_moments_within_atomic_spheres_μB": {"V": 2.24, "O": 0.16}}, "ground_state": {"method": "r²SCAN+U", "program": "dft", "energy_above_hull_meV_per_atom": 31, "band_gap_eV": 0.28, "magnetic_order": "antiferromagnetic"}, "run_times": {"this_property": ["HSE06 single point with band energies, 2 runs (36 atoms, 24 k-points, spin-polarised): 93 s (bands at 6 k-points) and 2.6 min (bands at 7 k-points) on 32 vCPUs.", "PBEsol+U single point, 2 runs (36 atoms, 8 k-points, spin-polarised): 19 to 25 s each on 4 vCPUs (AMD EPYC).", "PBEsol+U search for the lowest filling of the orbitals (36 atoms, 8 k-points, spin-polarised, light settings): 3.2 min on 4 vCPUs (AMD EPYC).", "HSE06 single point with band energies (36 atoms, 24 k-points, bands at 6 k-points, spin-polarised): 9.1 min on 32 vCPUs (AMD EPYC).", "Together these used 7.3 vCPU-hours."]}}